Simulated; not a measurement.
{"material": "amorphous SiO₂/largely crystalline HfO₂ with an oxide layer of 50% Gd and 50% Sm", "family": "dipole layers between amorphous silica and largely crystalline hafnia", "design": {"dopant": "Sm", "codopant": "Gd", "share": 50}, "added_cations_1e14_per_cm2": {"Gd": 3.63, "Sm": 3.63}, "method": "Learned potentials made this structure. NEP89 quenched the two films, and PET-MAD relaxed them, and then, with every mass set to 25 u, melted the middle of the stack at 5000 K, held it at 3200 K for 4.5 ps, cooled it to 1400 K in 9 ps and then to 100 K, and relaxed it. r²SCAN in VASP at 420 eV (PAW, Γ point, dipole correction) then relaxed it for up to 12 steps, towards 0.12 eV/Å. Atoms tagged 0 stayed where the potentials put them, and those tagged 2 moved as one body. A threshold shift is the vacuum step of a blank, which is the same stack with a layer of HfO₂, less this stack's. The learned potential is poor for open 4f shells, so it melted Y in place of Gd, and only the DFT relaxation tells the two apart. There Gd is trivalent, with its 4f electrons held in the core, so their levels are left out of the gap. The learned potential is poor for open 4f shells, so it melted Y in place of Sm, and only the DFT relaxation tells the two apart. There Sm is trivalent, with its 4f electrons held in the core, so their levels are left out of the gap. Our DFT code has no PAW file of Eu, Gd or Yb with 4f in the core, so VASP calculated these cells. The undoped ones are our DFT code's.", "check_against_measurements": "This method missed its check: for six elements, differences between mean shifts were 0.32 V off, where 0.25 was allowed and predicting no change gives 0.44. That supports a large change's direction, and not its size. The other quantities are unchecked. Measured with Gd alone, in other stacks: about −0.35 V from a cap of unknown dose, though +0.11 V without the gate's silicon overlayer (Caraveo-Frescas et al., Applied Physics Letters, 2012). No measured shift was compared for Sm.", "limits": "There is no silicon channel, gate metal or fixed charge, and the layer was put at the interface by hand. The potentials have no explicit long-range electrostatics. PET-MAD's energies favour large dipoles more than r²SCAN's do, so it probably exaggerates differences between layers. The slab's free faces can set its gap. The melt's height is fixed by an assumed volume for each oxide, which the added thickness mostly repeats.", "note": "This is one small glass. Its step scatters from glass to glass by 0.6 to 1.2 V, depending on the layer, so only the mean of many is a prediction. A state's shares are of its weight inside VASP's PAW spheres, and another division would give other shares.", "caution": "Some of these results are doubtful; see the notes after them.", "zero_of_the_shifts": "The blank only adds HfO₂ to HfO₂, which should shift nothing, yet its vacuum step lies 0.26 ± 0.05 V from that of the stack with no layer, for an unknown cause. So the zero of these shifts is unsure by about that much, and those from the blank were mostly more negative than the measured ones.", "threshold_shift_of_all_cells_V": {"mean": -0.564, "standard_error": 0.083, "cells": 127, "mean_from_the_stack_with_no_layer": -0.296}, "r2SCAN": {"vacuum_step_hafnia_less_silica_eV": -1.243, "slab_gap_eV": 4.362, "highest_filled_state_shares": {"O": 0.97, "Si": 0.01, "Hf": 0.01, "Gd": 0.01, "Sm": 0.02}, "lowest_empty_state_shares": {"O": 0.15, "Si": 0.0, "Hf": 0.85, "Gd": 0.0, "Sm": 0.0}, "threshold_shift_V": 0.277, "largest_force_left_eV_per_angstrom": 0.272, "dopants": {"Gd": {"effective_coordination_number": 5.86, "oxygen_bond_angstrom": 2.303, "share_of_its_oxygens_on_Si": 0.4, "share_of_its_oxygens_on_Hf": 0.6}, "Sm": {"effective_coordination_number": 4.9, "oxygen_bond_angstrom": 2.293, "share_of_its_oxygens_on_Si": 0.58, "share_of_its_oxygens_on_Hf": 0.42}}, "Si_O_Si_bridges": 40, "oxygens_on_one_Si": 16, "O_O_bonds": 0}, "HSE06_on_that_structure": {"slab_gap_eV": 5.494}, "structure_from_the_learned_potentials": {"cell_angstrom": [10.5, 10.5, 29.0], "elements": "O Si Si Si O O O Si O O O O O O O Si O O Si Si O O Si O O Si O O Si O Si O Si O Si O O O Si O O O O O Si Si O O O Si O O O O Si O O Si O O O O O Si O Si O Si Si Si O O O O Hf O O O Hf Hf O Hf O Hf Hf O O Hf O O O O Hf O O O O Hf Hf O O O Hf O O Hf O O O O Hf O Hf Hf O O Hf Hf Hf O O O O O O O O O Hf O O Hf Hf Hf Hf O O O O Hf O O O O O O Gd Sm O O Gd Sm O O O Gd Sm Gd O O O O O Sm", "tags": "00010101100101010011101101110001011110000001000010010101011110101100010112121211111222221212111212222222112122211212121121221211112122121122211111111111111111111111", "positions_angstrom": [[7.743, 0.365, 5.44], [9.655, 6.299, 8.059], [7.18, 1.645, 6.315], [9.361, 7.056, 11.168], [1.966, 5.513, 5.642], [2.616, 3.706, 9.652], [10.245, 7.582, 7.274], [2.724, 9.718, 10.148], [6.111, 10.351, 13.079], [6.762, 8.245, 5.246], [7.498, 1.3, 7.893], [9.493, 0.392, 9.8], [8.402, 5.485, 7.408], [3.882, 0.218, 10.572], [0.429, 5.288, 7.98], [4.911, 9.443, 16.79], [3.124, 0.401, 6.666], [3.268, 7.054, 7.404], [1.652, 6.035, 12.149], [1.803, 3.282, 11.025], [8.35, 6.437, 12.264], [9.973, 4.476, 5.688], [4.131, 7.107, 10.966], [5.314, 7.516, 11.934], [5.882, 6.712, 7.233], [8.92, 1.948, 15.588], [9.017, 8.66, 11.224], [7.135, 10.092, 10.023], [1.796, 0.036, 7.536], [5.55, 1.588, 6.116], [4.544, 6.226, 7.991], [1.327, 10.419, 10.836], [3.195, 3.532, 8.083], [9.234, 6.619, 9.59], [7.581, 0.216, 13.565], [5.082, 0.389, 16.139], [8.141, 9.431, 14.389], [1.057, 1.199, 8.431], [6.973, 10.341, 8.442], [4.412, 6.795, 5.106], [4.245, 4.676, 7.609], [9.366, 8.758, 5.254], [4.045, 2.17, 8.192], [3.148, 5.949, 11.541], [7.913, 9.271, 5.835], [8.308, 4.665, 6.011], [7.144, 5.593, 5.207], [2.264, 9.379, 8.582], [0.502, 4.746, 17.86], [2.872, 6.86, 5.827], [5.365, 10.351, 8.084], [4.706, 6.534, 9.552], [7.734, 9.245, 7.483], [3.015, 8.279, 10.779], [6.051, 6.814, 5.621], [0.435, 2.436, 10.631], [7.751, 3.126, 5.985], [8.54, 10.127, 10.841], [8.524, 0.488, 12.227], [1.185, 4.495, 11.932], [1.897, 6.602, 13.667], [1.903, 3.441, 7.071], [0.452, 6.93, 11.53], [0.908, 4.65, 6.548], [8.576, 0.838, 16.733], [1.325, 7.671, 14.763], [0.64, 10.018, 6.565], [0.274, 8.526, 6.074], [4.538, 0.976, 7.234], [0.465, 1.001, 9.914], [1.712, 7.989, 5.436], [1.111, 9.241, 14.401], [0.978, 2.111, 18.218], [2.224, 5.735, 22.073], [10.19, 2.176, 19.787], [10.197, 2.24, 21.866], [3.554, 7.642, 19.713], [2.225, 9.236, 22.076], [4.756, 2.229, 19.742], [4.558, 5.765, 19.708], [8.508, 2.548, 18.85], [10.221, 5.86, 19.629], [8.557, 3.55, 15.919], [3.691, 9.234, 23.473], [6.355, 0.491, 22.371], [7.47, 2.242, 22.074], [4.942, 5.74, 21.889], [6.355, 7.489, 22.371], [6.052, 1.97, 18.273], [4.986, 0.488, 23.846], [3.466, 1.978, 17.812], [7.801, 3.991, 23.89], [10.038, 9.125, 19.719], [5.985, 4.029, 20.132], [2.278, 7.404, 16.09], [7.468, 9.241, 22.076], [5.67, 3.779, 16.213], [3.69, 2.234, 23.473], [8.947, 2.24, 23.454], [10.24, 7.49, 23.82], [7.799, 0.492, 23.889], [10.196, 5.739, 21.866], [3.689, 5.734, 23.471], [4.942, 9.24, 21.89], [8.041, 7.254, 16.587], [2.191, 0.519, 18.557], [2.542, 7.484, 23.889], [3.631, 0.462, 19.979], [2.543, 3.985, 23.889], [4.986, 7.486, 23.846], [1.111, 0.485, 22.354], [8.866, 7.464, 20.056], [2.067, 7.668, 18.122], [1.11, 3.984, 22.351], [0.989, 7.49, 20.179], [2.542, 0.484, 23.894], [4.227, 2.214, 15.685], [8.947, 5.738, 23.453], [2.265, 3.832, 17.922], [3.017, 3.908, 16.082], [10.241, 3.986, 23.822], [0.899, 9.509, 18.075], [10.238, 0.489, 23.822], [4.986, 3.988, 23.847], [6.076, 7.526, 20.192], [4.943, 2.241, 21.89], [6.194, 0.407, 20.252], [3.508, 3.892, 19.621], [4.794, 9.237, 19.814], [3.095, 5.829, 18.088], [2.225, 2.233, 22.075], [7.465, 7.374, 18.536], [1.11, 7.486, 22.351], [8.946, 9.239, 23.454], [7.581, 0.634, 18.624], [7.469, 5.74, 22.074], [0.065, 7.175, 17.946], [8.481, 5.497, 18.549], [7.8, 7.489, 23.888], [6.355, 3.99, 22.372], [10.196, 9.239, 21.866], [6.01, 9.305, 18.087], [9.014, 0.406, 20.018], [3.056, 1.108, 14.425], [6.024, 5.884, 14.445], [10.313, 7.189, 15.141], [9.624, 5.65, 16.481], [9.358, 9.001, 16.17], [5.783, 5.973, 18.085], [5.128, 2.667, 13.868], [4.496, 5.95, 16.064], [1.182, 0.792, 13.524], [7.764, 1.653, 14.391], [3.511, 9.413, 17.791], [2.53, 2.279, 12.062], [6.985, 3.929, 18.042], [6.752, 3.896, 14.363], [6.793, 7.612, 13.386], [0.978, 0.463, 20.23], [10.351, 1.676, 14.93], [8.521, 9.216, 18.273], [0.557, 4.014, 20.27], [5.019, 8.127, 15.907], [4.372, 1.103, 12.498]]}, "structure_after_r2SCAN": {"cell_angstrom": [10.5, 10.5, 29.0], "elements": "O Si Si Si O O O Si O O O O O O O Si O O Si Si O O Si O O Si O O Si O Si O Si O Si O O O Si O O O O O Si Si O O O Si O O O O Si O O Si O O O O O Si O Si O Si Si Si O O O O Hf O O O Hf Hf O Hf O Hf Hf O O Hf O O O O Hf O O O O Hf Hf O O O Hf O O Hf O O O O Hf O Hf Hf O O Hf Hf Hf O O O O O O O O O Hf O O Hf Hf Hf Hf O O O O Hf O O O O O O Gd Sm O O Gd Sm O O O Gd Sm Gd O O O O O Sm", "tags": "00010101100101010011101101110001011110000001000010010101011110101100010112121211111222221212111212222222112122211212121121221211112122121122211111111111111111111111", "positions_angstrom": [[7.743, 0.365, 5.44], [9.655, 6.299, 8.059], [7.18, 1.645, 6.315], [9.359, 6.915, 11.196], [1.966, 5.513, 5.642], [2.553, 3.723, 9.585], [10.245, 7.582, 7.274], [2.761, 9.661, 10.116], [6.424, 10.232, 12.968], [6.762, 8.245, 5.246], [7.498, 1.3, 7.893], [9.614, 0.137, 9.689], [8.402, 5.485, 7.408], [3.97, 0.122, 10.405], [0.429, 5.288, 7.98], [5.387, 9.458, 16.391], [3.124, 0.401, 6.666], [3.268, 7.054, 7.404], [1.754, 5.982, 11.987], [1.832, 3.252, 10.967], [8.396, 6.182, 12.262], [9.973, 4.476, 5.688], [4.148, 7.085, 10.909], [5.257, 7.516, 11.942], [5.882, 6.712, 7.233], [9.269, 1.962, 15.307], [8.876, 8.501, 11.279], [7.171, 10.098, 10.017], [1.796, 0.036, 7.536], [5.55, 1.588, 6.116], [4.544, 6.226, 7.991], [1.409, 10.399, 10.837], [3.195, 3.532, 8.083], [9.247, 6.574, 9.597], [7.885, 0.195, 13.431], [5.544, 0.428, 15.786], [8.511, 9.439, 14.214], [1.057, 1.199, 8.431], [6.973, 10.341, 8.442], [4.412, 6.795, 5.106], [4.245, 4.676, 7.609], [9.366, 8.758, 5.254], [4.045, 2.17, 8.192], [3.159, 5.824, 11.2], [7.913, 9.271, 5.835], [8.308, 4.665, 6.011], [7.144, 5.593, 5.207], [2.264, 9.379, 8.582], [0.923, 4.671, 17.512], [2.872, 6.86, 5.827], [5.365, 10.351, 8.084], [4.82, 6.625, 9.507], [7.734, 9.245, 7.483], [2.989, 8.234, 10.791], [6.051, 6.814, 5.621], [0.451, 2.346, 10.678], [7.751, 3.126, 5.985], [8.612, 9.991, 10.768], [8.751, 0.475, 12.052], [1.234, 4.436, 11.933], [2.337, 6.63, 13.374], [1.903, 3.441, 7.071], [0.463, 6.856, 11.533], [0.908, 4.65, 6.548], [9.029, 0.844, 16.461], [1.8, 7.632, 14.523], [0.64, 10.018, 6.565], [0.274, 8.526, 6.074], [4.538, 0.976, 7.234], [0.489, 0.93, 9.908], [1.712, 7.989, 5.436], [1.55, 9.219, 14.294], [1.452, 2.041, 17.824], [2.733, 5.698, 21.678], [10.692, 2.145, 19.404], [10.706, 2.203, 21.471], [4.067, 7.636, 19.346], [2.734, 9.199, 21.681], [5.238, 2.195, 19.369], [5.01, 5.716, 19.37], [8.991, 2.532, 18.544], [10.711, 5.819, 19.244], [8.935, 3.55, 15.63], [4.2, 9.197, 23.078], [6.864, 0.454, 21.976], [7.98, 2.205, 21.679], [5.452, 5.703, 21.494], [6.864, 7.452, 21.977], [6.532, 1.928, 17.916], [5.495, 0.451, 23.451], [3.946, 1.973, 17.476], [8.31, 3.954, 23.495], [10.517, 9.094, 19.374], [6.455, 4.002, 19.773], [2.797, 7.335, 15.801], [7.977, 9.204, 21.682], [6.104, 3.79, 15.838], [4.2, 2.197, 23.078], [9.457, 2.202, 23.059], [10.749, 7.453, 23.426], [8.308, 0.455, 23.494], [10.705, 5.702, 21.471], [4.199, 5.697, 23.076], [5.452, 9.203, 21.495], [8.483, 7.199, 16.271], [2.688, 0.477, 18.174], [3.052, 7.447, 23.495], [4.147, 0.413, 19.571], [3.052, 3.948, 23.494], [5.495, 7.449, 23.452], [1.62, 0.448, 21.959], [9.387, 7.429, 19.698], [2.544, 7.637, 17.83], [1.62, 3.947, 21.956], [1.493, 7.457, 19.804], [3.051, 0.447, 23.499], [4.722, 2.278, 15.38], [9.457, 5.701, 23.059], [2.687, 3.782, 17.633], [3.431, 3.905, 15.794], [10.75, 3.949, 23.427], [1.369, 9.469, 17.74], [10.747, 0.452, 23.427], [5.495, 3.951, 23.453], [6.588, 7.518, 19.832], [5.453, 2.204, 21.496], [6.707, 0.354, 19.882], [4.008, 3.84, 19.27], [5.31, 9.208, 19.431], [3.461, 5.776, 17.863], [2.734, 2.196, 21.681], [7.947, 7.342, 18.207], [1.619, 7.448, 21.957], [9.456, 9.202, 23.059], [8.08, 0.624, 18.306], [7.979, 5.703, 21.68], [0.572, 7.108, 17.585], [8.954, 5.488, 18.24], [8.31, 7.452, 23.493], [6.864, 3.953, 21.977], [10.705, 9.202, 21.471], [6.467, 9.267, 17.687], [9.556, 0.39, 19.65], [3.497, 1.17, 14.174], [6.171, 5.88, 14.112], [10.799, 7.107, 14.82], [10.046, 5.566, 16.107], [9.926, 9.0, 15.882], [6.195, 5.966, 17.752], [5.569, 2.761, 13.498], [4.842, 5.892, 15.773], [1.546, 0.773, 13.259], [8.065, 1.645, 14.191], [3.98, 9.375, 17.375], [2.742, 2.28, 11.861], [7.446, 3.92, 17.653], [7.248, 4.07, 13.828], [6.837, 7.783, 13.35], [1.512, 0.451, 19.852], [10.695, 1.75, 14.63], [8.968, 9.183, 17.989], [1.132, 3.965, 19.875], [5.541, 8.204, 15.403], [4.75, 1.128, 12.225]]}, "notes_on_the_results": {"known_limit": "Where our DFT code holds a lanthanide's 4f shell in the core, it uses pslibrary's PAW files with an added f projector. That projector was set by agreement with VASP, so a repeat in VASP isn't wholly independent. "}, "run_times": ["melt and quench of 2 cells with the learned potential PET-MAD, 64 runs (164 atoms): 3,923 to 6,856 s each on 4 vCPUs (AMD EPYC).", "r²SCAN relaxation in VASP, 127 runs (164 atoms): 1,276 to 7,498 s each on 16 vCPUs (AMD EPYC, Intel Xeon).", "HSE06 single point in VASP, 4 runs (164 atoms): 1,474 to 2,266 s each on 16 vCPUs (AMD EPYC)."]}